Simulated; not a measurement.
{"formula": "Ge2S3", "space_group": "Pnma", "property": "band gap under pressure", "method": {"name": "r²SCAN+rVV10, from cells of slightly less and more volume with the shape and atoms relaxed, at 0 K", "program": "dft", "known_error": "In our tests of r²SCAN on nine mostly stiff crystals without moments, the gap's dE/d ln V was on average 1.0 eV from the measured one and its dE/dP 7 meV per GPa, though a soft crystal's error per GPa can be many times that."}, "notes": ["Its molecules, chains or layers are only weakly bound to one another, so the modulus, and any slope per GPa, is rough."], "caution": "The crystal's structure or ground state is in some doubt; see the notes after the results.", "values": {"gap_slope_with_pressure_meV_per_GPa": null, "gap_slope_with_log_volume_eV": null, "least_direct_gap_slope_with_log_volume_eV": 1.54, "hydrostatic_bulk_modulus_GPa": 24.5}, "structure": {"cell": {"a": 8.741, "b": 3.472, "c": 13.639}, "sites": [["Ge", "4c", 0.0546, 0.25, 0.1631], ["Ge", "4c", 0.1523, 0.25, 0.5518], ["S", "4c", 0.025, 0.25, 0.3962], ["S", "4c", 0.1759, 0.25, -0.0011], ["S", "4c", 0.2664, 0.25, 0.709]], "relaxed_in": "r²SCAN+rVV10", "starting_structure": "a guess, made by putting other elements into another crystal's structure, and relaxing or resizing it with learned potentials"}, "ground_state": {"method": "r²SCAN+rVV10", "program": "dft", "energy_above_hull_meV_per_atom": 83, "band_gap_eV": 0.53, "magnetic_order": "none"}, "notes_on_the_results": {"notes": ["With 2% less and more volume (steps of 0.02 in ln V), and the shape and atoms relaxed, the pressure changes by +0.54 and −0.44 GPa, which is a bulk modulus of 24.5 GPa. Each 1% of volume changes a by 0.43%, b by 0.02% and c by 0.55%.", "The r²SCAN+rVV10 gap changes by −74 meV when squeezed and by +61 meV when stretched. Those make no single slope, as the bottom of the conduction bands moves to another k-point when stretched. The squeezed side alone gives a dE/d ln V of 3.68 eV and the stretched side 3.07, and neither counts as a result.", "The least direct gap changes by −32 meV when squeezed and by +30 meV when stretched, so its dE/d ln V is 1.54 eV and its dE/dP is −62.7 meV per GPa.", "The remaining notes are on the crystal's structure and ground state.", "At its size, the gap in r²SCAN+rVV10 is typically 20 to 40% too narrow, by our tests, and can be under half the real one."]}, "run_times": {"this_property": ["r²SCAN+rVV10 relaxation in a fixed cell, 8 runs (20 atoms, 96 k-points): from 9 s (1 step) to 31 s (6 steps) on 16 vCPUs (AMD EPYC), summing to 2.6 min.", "r²SCAN+rVV10 single point with band energies, 3 runs (20 atoms, 60 k-points, bands at 36 k-points): 13 to 19 s each on 16 vCPUs (AMD EPYC), summing to 48 s.", "Together these used 54 vCPU-minutes."]}}